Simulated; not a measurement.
{"formula": "Ba2ZnO3", "space_group": "C2/c", "property": "large polarons", "method": {"name": "r²SCAN, by Fröhlich's model and Feynman's solution of it, from the band masses, the Born charges and the vibrations at Γ", "program": "dft", "known_error": "In our tests on six simple semiconductors and halides, the electrons' coupling lay within 20% of the value that follows from measurements in five (listed by Devreese, arXiv:cond-mat/0004497) and was half of it in CuCl (whose measured phonon we took from memory), and holes, edges of d or f bands and compounds of Pb, Bi or Po weren't tested."}, "notes": ["Masses are in electron masses, at the polar phonons' energy from each band edge, and α is the Fröhlich coupling. The model leaves out short-range forces, which can trap a carrier whatever its α.", "Here k is in the reciprocal vectors of the cell that is given.", "The remaining notes are on the crystal's structure and ground state.", "The gap in r²SCAN is typically 20 to 30% too narrow, by our tests."], "structure": {"cell": {"a": 5.85, "b": 11.374, "c": 12.583, "beta": 93.3}, "sites": [["Ba", "8f", 0.2336, 0.2051, 0.3474], ["Ba", "8f", 0.2409, 0.1037, 0.925], ["Zn", "8f", 0.2294, 0.4983, 0.8362], ["O", "4e", 0, 0.0031, 0.25], ["O", "4e", 0, 0.4063, 0.25], ["O", "8f", 0.1817, 0.3297, 0.8669], ["O", "8f", 0.2271, 0.0985, 0.5352]], "relaxed_in": "r²SCAN", "starting_structure": "a measured one from the Crystallography Open Database"}, "values": {"electron_frohlich_coupling": 2.06, "electron_polaron_binding_meV": 103, "electron_polaron_mass_m_e": 0.58, "hole_frohlich_coupling": 6.53, "hole_polaron_binding_meV": null, "hole_polaron_mass_m_e": null, "mean_longitudinal_polar_phonon_meV": 49}, "ground_state": {"method": "r²SCAN", "program": "dft", "energy_above_hull_meV_per_atom": 0, "magnetic_order": "none"}, "notes_on_the_results": {"notes": ["ε∞ is 4.02 and ε₀ is 18.7, and 1/ε∞ − 1/ε₀, as a mean over directions, is 0.195. The longitudinal polar modes that screen most lie between 25 and 64 meV.", "Electrons, at Γ: the conductivity mass is 0.39, and α uses ⟨√m⟩² = 0.38. Summed over the polar modes, α is 2.06, and with a mean phonon of 49 meV the length √(ħ/2mω) is 14.3 Å. The polaron is bound by 103 meV, and its mass is 0.58.", "Holes, at a point near k = (0, 0.38, 0): the conductivity mass is 3.1, and α uses ⟨√m⟩² = 4.0. Summed over the polar modes, α is 6.53, and with a mean phonon of 49 meV the length √(ħ/2mω) is 4.4 Å. The polaron is bound by 366 meV, and its mass is 76. With the band's anisotropy, the coupling adds to the polaron's mass, to first order, as α = 10.31 would in a round band. By direction and band, the masses run from about 0.92 to 16 or more, so one mass stands for them only roughly. The polaron's binding and mass count as no value, since so strongly coupled a carrier may well trap itself and hop, which a large polaron's model doesn't describe.", "Each band within 0.12 eV of an edge is calculated out to 0.4 Å⁻¹ from it, and interpolated smoothly between the calculated directions. The conductivity mass is from the carriers' mean squared speed in those bands, by Boltzmann's weights. Their kT is set to two fifths of the phonons' energy, so that a parabolic band's current would be carried at that energy.", "For the coupling and the range of masses, a band is taken as a parabola in each direction, which understates α and the polaron's mass where it flattens further out. Where it doesn't reach the phonons' energy, the parabola is fitted where it comes nearest to that, and is rough. In the coupling, a split-off band counts by its Boltzmann factor at 300 K, or is left out if it's over 0.04 eV away and flat in some direction. A polaron's mass is the conductivity mass times the factor that Feynman's whole solution gives for the ellipsoid that best fits its band."]}, "run_times": {"this_property": ["r²SCAN DFPT Γ-point phonons, permittivity and Born charges with their ground state (24 atoms, 24 k-points, 96-point k-mesh for the field's response in a reduced basis): 21 min on 16 vCPUs (Intel Xeon).", "r²SCAN single point with band energies, 2 runs (24 atoms, 24 k-points): 42 s (bands at 105 k-points) and 42 s (bands at 197 k-points) on 16 vCPUs (Intel Xeon).", "r²SCAN single point with band energies (24 atoms, 24 k-points, bands at 1 k-point): 24 s on 4 vCPUs (AMD EPYC).", "Together these used 6.1 vCPU-hours."]}}